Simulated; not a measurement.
{"formula": "TiTa2Fe8Al", "space_group": "P3m1", "property": "electric field gradients and quadrupole couplings", "method": {"name": "r²SCAN", "program": "dft", "known_error": "In our tests on 74 crystals, none a known magnet or with a U, 83 quadrupole couplings lay typically 10% from the measured ones, but small ones can be far off, and in four salts with nearly degenerate d orbitals Fe's Mössbauer splittings were mostly 1.6 to 3 times too large."}, "notes": ["The gradients are for atoms at rest. Vzz is the tensor's principal value of largest size. A coupling is the size of eQVzz/h, for the isotope's tabulated quadrupole moment Q (Stone, IAEA, INDC(NDS)-0833, 2021). A site's number counts its element's sites in the structure's order.", "Spin–orbit coupling is left out, which can move the gradients at and beside Ta. In our tests it moved some heavy elements' by next to nothing, and Bi's in Bi₂Se₃ by over half.", "The gradients are those of the magnetic state, whose order, uneven filling of the orbitals or slight distortion can give a site a gradient or an asymmetry that the structure's symmetry forbids. Where it makes a site's atoms differ, the largest is given. An NQR line leaves out the hyperfine field of that order, which would split it.", "The remaining notes are on the crystal's structure and ground state.", "r²SCAN puts the magnetic metals Cr, Fe and Co too low in energy beside many of their compounds, so one that has been made can seem unstable, most of all where that element is among its competing phases.", "r²SCAN can give a metal moments that are too large, or that the real one lacks, and can choose the wrong order."], "caution": "Some of these results are doubtful; see the notes after them.", "values": {"sites": {"Ti": {"Vzz_1e21_V_per_m2": -0.18, "asymmetry": 0.0, "isotope": "49Ti", "quadrupole_coupling_size_MHz": 1.09, "highest_NQR_line_MHz": 0.233}, "Ta1": {"Vzz_1e21_V_per_m2": -4.13, "asymmetry": 0.0, "isotope": "181Ta", "quadrupole_coupling_size_MHz": 316, "highest_NQR_line_MHz": 67.8}, "Ta2": {"Vzz_1e21_V_per_m2": 4.02, "asymmetry": 0.0, "isotope": "181Ta", "quadrupole_coupling_size_MHz": 308, "highest_NQR_line_MHz": 66.1}, "Fe1": {"Vzz_1e21_V_per_m2": -7.71, "asymmetry": 0.0}, "Fe2": {"Vzz_1e21_V_per_m2": -6.74, "asymmetry": 0.0}, "Fe3": {"Vzz_1e21_V_per_m2": -5.58, "asymmetry": 0.08}, "Fe4": {"Vzz_1e21_V_per_m2": -6.13, "asymmetry": 0.46}, "Al": {"Vzz_1e21_V_per_m2": -0.02}}}, "structure": {"cell": {"a": 4.82, "c": 7.826}, "sites": [["Ti", "1a", 0, 0, 0], ["Ta", "1a", 0, 0, 0.3818], ["Ta", "1b", "1/3", "2/3", 0.8737], ["Fe", "1c", "2/3", "1/3", 0.4403], ["Fe", "1c", "2/3", "1/3", 0.9417], ["Fe", "3d", 0.497, 0.503, 0.1899], ["Fe", "3d", 0.835, 0.165, 0.69], ["Al", "1b", "1/3", "2/3", 0.4998]], "relaxed_in": "r²SCAN", "starting_structure": "a calculated one, made by putting other elements into a structure from the Materials Project or the Crystallography Open Database and relaxing it with the learned potential PET-OMat"}, "ground_state": {"method": "r²SCAN", "program": "dft", "energy_above_hull_meV_per_atom": 38, "magnetic_order": "ferrimagnetic"}, "notes_on_the_results": {"notes": ["By Löwdin's projections, Al's p orbital along the axis of Vzz holds 0.93 electrons, and the two across it 0.92 each on average. These counts move charge from anions to cations, so they compare only between sites with like neighbours, and to about 0.03 electron. In our tests an imbalance of under 0.2 electron followed the gradient poorly.", "At Ti, Ta1, Ta2, Fe1, Fe2, Fe3 and Fe4, a coarser mesh of k-points may change the gradient by up to a quarter, or by 0.04 × 10²¹ V/m² where it is small.", "At Al the asymmetry comes out as 0.00, with Vzz along c (towards a neighbouring Ta), and 27Al's coupling and highest NQR line as 0.069 and 0.021 MHz. Only Vzz is given as a value, and it shows only that the gradient is near zero, since in a metal so small a one may be mostly the k-mesh's noise."]}, "run_times": {"this_property": ["r²SCAN single point with electric field gradients, 2 runs (12 atoms, spin-polarised): 34 s (700 k-points) and 81 s (1,352 k-points) on 16 vCPUs (AMD EPYC).", "r²SCAN single point (12 atoms, 800 k-points, spin-polarised): 42 s on 16 vCPUs (AMD EPYC).", "Together these used 42 vCPU-minutes."]}}